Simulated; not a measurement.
{"formula": "KInGeO4", "space_group": "P2_1/m", "property": "relaxed structure and formation energy", "method": {"name": "r²SCAN", "program": "dft", "known_error": "On oxides and halides in our tests, it missed measured formation enthalpies by 0.07 eV per atom and volumes by 1% on average. Its competing phases and elements may have used any of our builds. Put on one zero, their energies agreed within 0.13 meV per atom in nine of ten, but about one magnetic run in fifty ended in another state."}, "notes": ["A learned potential took the relaxation's first steps, and DFT finished it. No distortion of lower symmetry was looked for, except any that an order of spins or orbitals brings, so the crystal may be unstable against one.", "The hull is built from a list of measured and predicted phases of these elements, in the same method. Most of those were relaxed by a learned potential and then loosely by DFT, which in a few left the potential's cell as it was.", "A label such as O1 counts that element's sites, in the structure's order.", "The formation energy is relative to bcc K, tetragonal In, diamond Ge and O₂ molecules.", "Our list of phases has no other structure of this formula, so none was compared.", "The gap in r²SCAN is typically 20 to 30% too narrow, by our tests."], "structure": {"cell": {"a": 5.552, "b": 5.713, "c": 7.286, "beta": 109.07}, "sites": [["K", "2e", 0.1936, 0.25, 0.4401], ["In", "2e", 0.3037, 0.25, 0.9613], ["Ge", "2e", 0.7609, 0.25, 0.8432], ["O", "2e", 0.9543, 0.25, 0.6968], ["O", "2e", 0.9884, 0.25, 0.0737], ["O", "4f", 0.4673, 0.522, 0.1789]], "relaxed_in": "r²SCAN", "before_relaxation": {"source": "a calculated one from the Alexandria database", "space_group": "P2_1/m", "cell": {"a": 5.642, "b": 5.839, "c": 7.402, "beta": 109.05}, "sites": [["K", "2e", 0.1868, 0.25, 0.4393], ["In", "2e", 0.3059, 0.25, 0.9624], ["Ge", "2e", 0.7645, 0.25, 0.8463], ["O", "2e", 0.9547, 0.25, 0.6983], ["O", "2e", 0.9929, 0.25, 0.0748], ["O", "4f", 0.465, 0.5246, 0.1771]]}}, "values": {"formation_energy_eV_per_atom": -1.813, "energy_above_hull_meV_per_atom": 90, "cohesive_energy_eV_per_atom": 4.45, "band_gap_eV": 2.66, "gap_is_direct": true, "least_direct_gap_eV": 2.66, "density_g_per_cm3": 4.42, "volume_Å3_per_atom": 15.6, "magnetic_order": "none", "dimensions_of_bonding": 3, "is_polar": false, "nearest_neighbours_Å": {"Ge–O": 1.74, "In–O": 2.16, "K–O": 2.54}, "neighbours": {"K": "8 O (2 at 2.54 to 2.62 and 6 at 3.05 to 3.20 Å, the nearest two 126° apart)", "In": "6 O at 2.16 to 2.28 Å [distorted InO₆ trigonal prism]", "Ge": "4 O (2 at 1.74 and 2 at 1.79 Å) [GeO₄ tetrahedron, angles 94 to 120°]", "O1": "1 Ge at 1.74 Å, 1 In at 2.24 Å (Ge–O–In 90°) and 3 K (1 at 2.62 and 2 at 3.05 Å)", "O2": "1 Ge at 1.74 Å, 1 In at 2.16 Å (Ge–O–In 93°) and 1 K at 2.54 Å", "O3": "1 Ge at 1.79 Å, 2 In at 2.19 and 2.28 Å and 2 K at 3.09 and 3.20 Å"}, "shortest_distances_of_other_pairs_Å": {"In–Ge": 2.85, "In–In": 3.52, "K–Ge": 3.54, "K–In": 3.64, "K–K": 3.84}, "lowest_mixture_of_other_formulas": [{"formula": "KInGe2O6", "space_group": "C2/c", "share_of_atoms": 0.476, "formation_energy_eV_per_atom": -1.911, "structure_is_from": "the Materials Project"}, {"formula": "K2GeO3", "space_group": "Cmce", "share_of_atoms": 0.286, "formation_energy_eV_per_atom": -1.932, "structure_is_by_analogy": true}, {"formula": "In2O3", "space_group": "Ia-3", "share_of_atoms": 0.238, "formation_energy_eV_per_atom": -1.851, "structure_is_from": "the Materials Project"}], "energy_above_that_mixture_meV_per_atom": 90}, "notes_on_the_results": {"notes": ["Through its 6 O, In shares edges with 2 In and 2 Ge, and corners with 2 Ge. Through its 4 O, Ge shares edges with 2 In, and corners with 2 In. That count leaves out K.", "No moments survive from a start with parallel spins.", "The band gap is direct, at Γ."]}, "run_times": {"relaxation_and_ground_state": ["The learned potential PET-MAD, first guess at the structure, which DFT may not use (14 atoms): 13 s on 4 vCPUs (AMD EPYC).", "r²SCAN single point, 2 runs (14 atoms): 22 s (48 k-points, spin-polarised) and 23 s (180 k-points) on 4 vCPUs (Intel Xeon).", "r²SCAN relaxation (14 atoms, 48 k-points, 5 steps): 10 s on 16 vCPUs (Intel Xeon).", "r²SCAN single point with band energies (14 atoms, 48 k-points, bands at 102 k-points): 10 s on 16 vCPUs (Intel Xeon).", "r²SCAN single point with band energies (14 atoms, 48 k-points, bands at 5 k-points): 5 s on 4 vCPUs (AMD EPYC).", "Together these used 9.5 vCPU-minutes."]}}